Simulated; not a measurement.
{"formula": "Na2SeO4", "space_group": "Cmcm", "property": "spin–orbit splittings at the band edges", "method": {"name": "r²SCAN with spin–orbit coupling", "program": "dft", "known_error": "In our tests on 11 semiconductors with no atom heavier than tellurium, r²SCAN's split-off energies were typically 5% under the measured ones (in Carrier and Wei, arXiv:cond-mat/0403409), while its gaps are usually too narrow, and its spin splittings have had only one test against measurement (Sakano et al., arXiv:1205.3005)."}, "notes": ["The bands, and so the gap, were made self-consistent with spin–orbit coupling, with no atom moved.", "The crystal has an inversion, which with time reversal keeps every level twofold, so no band's spins are split.", "Coordinates of k are in the reciprocal axes of the conventional cell.", "The remaining notes are on the crystal's structure and ground state.", "The gap in r²SCAN is typically 20 to 30% too narrow, by our tests."], "values": {"r²SCAN_gap_without_the_coupling_eV": 4.32, "r²SCAN_gap_with_the_coupling_eV": 4.32, "valence_top_at": "zone-boundary point k = (0, 1, 0)", "conduction_bottom_at": "Γ", "valence_spin_splitting_meV": 0, "valence_spin_splitting_coefficient_α_eV_Å": 0, "conduction_spin_splitting_meV": 0, "conduction_spin_splitting_coefficient_α_eV_Å": 0}, "structure": {"cell": {"a": 5.896, "b": 9.203, "c": 7.067}, "sites": [["Na", "4a", 0, 0, 0], ["Na", "4c", 0, 0.3151, 0.25], ["Se", "4c", 0, 0.6485, 0.25], ["O", "8f", 0, 0.2482, 0.5617], ["O", "8g", 0.2261, 0.5417, 0.25]], "relaxed_in": "r²SCAN", "starting_structure": "a guess, made by putting other elements into another crystal's structure, and relaxing or resizing it with learned potentials"}, "ground_state": {"method": "r²SCAN", "program": "dft", "energy_above_hull_meV_per_atom": 16, "magnetic_order": "none"}, "notes_on_the_results": {"notes": ["Without the coupling, neither edge is a threefold level that lies clear of the other bands, so no split-off energy is given.", "The remaining notes are on the crystal's structure and ground state.", "The crystal lies 16 meV per atom above another structure of this formula, a measured one (COD 2106359) in space group Fddd."]}, "run_times": {"this_property": ["r²SCAN+SOC single point with band energies (14 atoms, 48 k-points, with a search for the band edges over many further k-points): 5 s on 16 vCPUs (AMD EPYC)."]}}